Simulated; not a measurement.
{"formula": "MgMnN2", "space_group": "R-3m", "property": "dielectric response", "method": {"name": "r²SCAN finite displacements for the vibrations and the Born charges, by forces and Berry phases, and HSE06 perturbation theory for the electronic permittivity, at 0 K, in its magnetic order and averaged over that order's domains", "program": "dft", "known_error": "In our tests of this method on magnetic insulators in which HSE06 gave a value, most of them with a U, the electronic permittivity was typically 5% from the measured one (12 crystals, whose mean errors reached 10%), and the static one typically 7% (15, many measured at room temperature, whose mean errors reached 21%)."}, "notes": ["Perturbation theory here doesn't take r²SCAN with spin, so the electronic permittivity is HSE06's, on the same structure.", "The indices and the reflectance, at normal incidence, hold well below the gap and above the vibrations, and the polarisability is by Clausius and Mossotti's relation. A single permittivity is a mean over directions, and the single index and the reflectance follow from the mean electronic permittivity. The principal indices are listed lowest first, and the birefringence is their spread.", "Tensors have x along a and y in the plane of a and b, and a Born tensor is that of the atom at its site's listed position, with a row for each direction of the field.", "The listed frequencies are harmonic, at Γ and transverse, with each degenerate set given once. Stability away from Γ wasn't calculated.", "The remaining notes are on the crystal's structure and ground state.", "r²SCAN can choose the wrong magnetic order, or give one to a crystal that really has none."], "caution": "Some of these results are doubtful; see the notes after them.", "values": {"static_permittivity": 23.5, "electronic_permittivity": 9.85, "ionic_permittivity": 13.6, "refractive_index": 3.14, "principal_refractive_indices": [2.506, 3.411, 3.411], "birefringence": 0.905, "reflectance_below_the_gap": 0.267, "electronic_polarisability_Å3_per_formula_unit": 6.45, "static_permittivity_tensor": [[28.3, 0, 0], [0, 28.3, 0], [0, 0, 13.9]], "electronic_permittivity_tensor": [[11.6, 0, 0], [0, 11.6, 0], [0, 0, 6.28]], "born_charges_e": [{"site": "Mg", "mean": 2.47, "tensor": [[2.05, 0, 0], [0, 2.05, 0], [0, 0, 3.31]]}, {"site": "Mn", "mean": 3.78, "tensor": [[5.11, 0, 0], [0, 5.11, 0], [0, 0, 1.14]]}, {"site": "N", "mean": -3.13, "tensor": [[-3.58, 0, 0], [0, -3.58, 0], [0, 0, -2.22]]}], "infrared_active_frequencies_cm-1": [260, 406, 455, 569], "permittivity_that_each_adds": [0.32, 1.82, 10.8, 0.72], "other_optical_frequencies_cm-1": [519, 688], "highest_polar_longitudinal_frequency_cm-1": 717}, "structure": {"cell": {"a": 2.92, "c": 14.7}, "sites": [["Mg", "3a", 0, 0, 0], ["Mn", "3b", 0, 0, 0.5], ["N", "6c", 0, 0, 0.2413]], "relaxed_in": "r²SCAN", "starting_structure": "a calculated one from the Materials Project"}, "ground_state": {"method": "r²SCAN", "program": "dft", "energy_above_hull_meV_per_atom": 0, "magnetic_order": "antiferromagnetic"}, "notes_on_the_results": {"notes": ["Of the 13.6 that the ions add to the mean permittivity, 10.8 comes from the vibration at 455 cm⁻¹ (kinetic energy 73% N, 15% Mn and 12% Mg) and 1.82 from that at 406 cm⁻¹ (77% Mg, 12% Mn and 11% N). The lowest vibration that adds 0.1 or more is at 260 cm⁻¹ (65% Mg and 34% Mn), and adds 0.32. The polar vibrations' mean frequency, weighted by what each adds and taken over inverse squares, is 441 cm⁻¹.", "The lowest optical vibration's kinetic energy is 65% Mg and 34% Mn, and the highest one's 100% N.", "Where the gap without exact exchange is narrow or closed, as it is here, HSE06's electronic permittivity can be far off.", "The structure's symmetry forbids piezoelectricity.", "For comparison, the crystal was relaxed again and calculated wholly in PBEsol, with a U of 3.9 eV on Mn. Its volume there is 1.4% larger. Its gap on the k-mesh is then 0.97 eV. That gives a mean electronic permittivity of 12.03 and a static one of 22.9, with the lowest vibration at 262 cm⁻¹. That relaxation, and any run in PBEsol with phonons or Berry phases, count in this record's times, but not in its values.", "The remaining notes are on the crystal's structure and ground state.", "A non-collinear magnetic order, of which none was calculated, is likely to be lower.", "In its magnetic order, a distortion strains the crystal by up to 0.2% and shifts atoms by up to 0.02 Å, which is averaged out in the structure that is given.", "Without a U, the gap in r²SCAN of a compound with moments on an open d shell can be several times too narrow."]}, "run_times": {"this_property": ["r²SCAN finite-difference Γ-point phonons with their ground state (16 atoms, 160 k-points, spin-polarised): 2.4 min on 16 vCPUs (AMD EPYC).", "r²SCAN single point with Berry-phase polarisation, 13 runs (16 atoms, 392 k-points, spin-polarised): 12 to 62 s each on 16 vCPUs (AMD EPYC), summing to 10 min.", "HSE06 single point (16 atoms, 60 k-points, spin-polarised): 24 s on 16 vCPUs (AMD EPYC).", "HSE06 DFPT permittivity and Born charges with their ground state (16 atoms, 60 k-points, further k-points of its own for the field's response, spin-polarised): 7.9 min on 32 vCPUs (AMD EPYC).", "PBEsol+U single point (16 atoms, 60 k-points, spin-polarised): 9 s on 4 vCPUs (AMD EPYC).", "PBEsol+U single point, 2 runs (16 atoms, spin-polarised): 8 s (320 k-points) and 10 s (280 k-points) on 16 vCPUs (AMD EPYC).", "PBEsol+U relaxation, 2 runs (16 atoms, spin-polarised): 7 s (60 k-points, 5 steps) and 10 s (128 k-points, 3 steps) on 16 vCPUs (AMD EPYC).", "PBEsol+U single point with band energies, 3 runs (16 atoms, 280 k-points, spin-polarised): from 9 s (bands at 11 k-points) to 19 s (bands at 283 k-points) on 16 vCPUs (AMD EPYC), summing to 40 s.", "PBEsol+U DFPT Γ-point phonons, permittivity and Born charges with their ground state (16 atoms, 160 k-points, further k-points of its own for the field's response, spin-polarised): 98 s on 16 vCPUs (AMD EPYC).", "Together these used 8.4 vCPU-hours."]}}